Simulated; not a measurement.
{"formula": "BaCoIrP2", "space_group": "I-4m2", "property": "orbital make-up of the electronic states", "method": {"name": "r²SCAN, with Löwdin's projections of the states", "program": "our DFT code", "known_error": "In our tests on 61 crystals, our DFT code and VASP agreed within 0.05 eV on a centre and 1 point on a share nine times in ten, but another choice of orbitals often changes a share by 10 to 60% of itself, and typically moves a centre by 0.1 eV, or by 0.3 for an early metal's d and 0.7 for a metal's p."}, "notes": ["Our DFT code projects the states on free atoms' orbitals, made orthogonal by Löwdin's method, and our own script averages over energy, so counts and shares are approximate.", "A shell's centre is the mean energy of the middle 80% of its filled states, over all its element's atoms, and its marks are the means around their 10% and 90% points. Its count includes its share of the bonds, so a formally empty shell has one too.", "Energies are from the Fermi level, and states are counted down to −12 eV, or −17 for Ba 5p and P 3p. A shell may have gaps between its marks, so its centre is a mean and needn't be a level. Weight in a distant band can pull a mark far out, and the centre too.", "Densities of states are of both spins, and are converged to about 5%, except beside narrow peaks and in dips. Those at the Fermi level are averaged over about 0.1 eV, so beside a steep edge they take in its tail.", "The rest of the states lies in shells that aren't named, such as most elements' outer s, or in no orbital, as between the atoms. Most metals' empty p shells aren't projected on, so their neighbours' counts and shares take in part of that weight.", "The empty d shell of Ba is projected on for the shares, and not for the counts.", "The d shell of Ba is wide enough to take in part of the neighbours' states, so its weight at the Fermi level can be too high.", "These states are calculated without spin–orbit coupling, which would split Ba 5p and Ir 5d.", "The remaining notes are on the crystal's structure and ground state.", "r²SCAN puts the magnetic metals Cr, Fe and Co too low in energy beside many of their compounds, so one that has been made can seem unstable, most of all where that element is among its competing phases."], "values": {"filled_shells": {"Ba 5p": {"electrons_per_atom": 6.0, "centre_eV": -14.14, "lower_mark_eV": -14.8, "upper_mark_eV": -12.9}, "Co 3d": {"electrons_per_atom": 8.0, "centre_eV": -2.28, "lower_mark_eV": -4.6, "upper_mark_eV": -1.1}, "Ir 5d": {"electrons_per_atom": 8.0, "centre_eV": -4.44, "lower_mark_eV": -6.9, "upper_mark_eV": -1.7}, "P 3p": {"electrons_per_atom": 3.9, "centre_eV": -4.75, "lower_mark_eV": -7.1, "upper_mark_eV": -1.5}}, "states_at_the_fermi_level_per_eV_per_atom": 0.56, "mean_states_per_eV_per_atom_in_ranges_from_the_fermi_level": {"−1.5 to 0 eV": 0.42, "−0.3 to 0 eV": 0.5, "0 to 0.3 eV": 0.75, "0 to 1.5 eV": 0.7}, "shares_at_the_fermi_level_percent": {"Co 3d": 25, "P 3p": 23, "Ba 5d": 23, "Ir 5d": 15, "the rest": 14}, "states_at_the_fermi_level_per_eV_per_atom_of_its_element": {"Ba 5d": 0.64, "Co 3d": 0.7, "Ir 5d": 0.42, "P 3p": 0.33}}, "structure": {"cell": {"a": 3.828, "c": 12.844}, "sites": [["Ba", "2a", 0, 0, 0], ["Co", "2c", 0, 0.5, 0.25], ["Ir", "2d", 0, 0.5, 0.75], ["P", "4e", 0, 0, 0.348]], "relaxed_in": "r²SCAN", "starting_structure": "a calculated one from the Alexandria database"}, "ground_state": {"method": "r²SCAN", "program": "our DFT code", "energy_above_hull_meV_per_atom": 28, "magnetic_order": "none"}, "notes_on_the_results": {"notes": ["Within 1.5 eV of the Fermi level the density of states, per eV and atom and averaged over about 0.1 eV, is highest (0.93) at the lower end of that range. Within 1.5 eV of the Fermi level it is lowest (0.25) at −0.65 eV."]}, "run_times": {"this_property": ["Our DFT code, r²SCAN single point with density of states, 2 runs (5 atoms, 10×10×10 k-mesh, 18×18×18 k-mesh for the density of states): 21 to 23 s each on 16 vCPUs (AMD EPYC).", "Of these, the runs added for the analysis of the shells (methods run: r²SCAN) used 5.6 vCPU-minutes.", "Of these, the runs added for the analysis of the Fermi level (methods run: r²SCAN) used 6.1 vCPU-minutes.", "A calculation may also rest on runs that weren't added for it."]}}